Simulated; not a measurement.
{"formula": "Rb2Eu2SbAs", "space_group": "P4mm", "property": "band gap", "method": {"name": "HSE06, without phonons or spin–orbit coupling", "program": "our DFT code", "known_error": "In our tests on three rock-salt chalcogenides of divalent europium, HSE06's gap was 1 to 1.5 eV narrower than the measured one, and we have no test on its other compounds."}, "notes": ["The least direct gap is taken within one spin.", "With divalent europium this gap depends on the code: VASP's is usually about 0.3 eV narrower than our DFT code's.", "HSE06 with spin–orbit coupling isn't set up here for magnets.", "Spin–orbit coupling, which is left out, may change this gap.", "The remaining notes are on the crystal's structure and ground state.", "r²SCAN can make the volume of a compound of divalent Eu 5% too small.", "r²SCAN puts europium's filled 4f states too high, so the real gap may be much wider than r²SCAN's.", "The ground state's two gaps alone don't show whether spin–orbit coupling has inverted the bands.", "r²SCAN+rVV10 can choose the wrong magnetic order, or give one to a crystal that really has none."], "structure": {"cell": {"a": 5.35, "c": 8.335}, "sites": [["Rb", "1a", 0, 0, 0], ["Rb", "1b", 0.5, 0.5, 0.2533], ["Eu", "2c", 0.5, 0, 0.6445], ["Sb", "1a", 0, 0, 0.4259], ["As", "1b", 0.5, 0.5, 0.8231]], "relaxed_in": "r²SCAN+rVV10", "starting_structure": "a calculated one from the Open Quantum Materials Database"}, "values": {"band_gap_eV": 1.45, "gap_type": "between opposite spins", "valence_top_at": "M", "conduction_bottom_at": "Γ", "least_direct_gap_eV": 1.49, "least_direct_gap_at": "M", "band_gap_with_spin_orbit_eV": null}, "ground_state": {"method": "r²SCAN+rVV10", "program": "our DFT code", "energy_above_hull_meV_per_atom": 76, "band_gap_eV": 0.28, "band_gap_with_spin_orbit_eV": 0.09, "magnetic_order": "ferromagnetic"}, "notes_on_the_results": {"notes": ["The valence top is in the majority spin, and the conduction bottom in the other."]}, "run_times": {"this_property": ["Our DFT code, HSE06 single point with band energies (6 atoms, 32 k-points, bands at 2 k-points, spin-polarised): 47 s on 16 vCPUs (Intel Xeon)."]}}